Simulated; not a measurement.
{"material": "WSe₂ on BiTeI", "family": "stacked monolayers of unlike semiconductors", "design": {"first": "BiTeI", "second": "WSe2"}, "what": "The band offsets of one monolayer on another. The barrier for an electron is the second sheet's conduction edge less the first's, and for a hole the first's valence edge less the second's. Where a sheet's two faces are of different elements, the one named last faces the other sheet. A polar sheet's free structure may be given either way up. No sheet's stability was tested. Structures are Cartesian, in Å.", "method": "The programs are VASP 6.6.1 (our patched build r9) and our DFT code, both without spin polarisation. Each free sheet is relaxed in r²SCAN+rVV10 in VASP, within its structure type, after a rough relaxation in PBEsol. Its band edges against the vacuum are from HSE06 in VASP, plus a shift by spin–orbit coupling. Its r²SCAN edges, which are given for comparison, are also VASP's, without the coupling. For BiTeI, the spin–orbit shift is the difference between HSE06's bands with and without the coupling, in our DFT code. That sheet's bands are then interpolated onto a finer k-mesh, with the help of r²SCAN's bands with the coupling, also from our DFT code. The rise in the vacuum level across BiTeI is from HSE06 in VASP, plus what the coupling adds to it in our DFT code's HSE06. For WSe₂, the spin–orbit shift is from r²SCAN in VASP. A slightly strained common cell gives the spacing, the binding and the dipole that joining makes, which is added to the offsets. The stack is relaxed in r²SCAN+rVV10 in VASP, with no dipole correction. Its binding and dipole are from single points in r²SCAN+rVV10 in our DFT code, with a dipole correction and without spin–orbit coupling. The common cell stands for a twisted or incommensurate stack, on which the spacing and binding depend. The sheets' mixing of states and screening of each other are left out, as are excitons, and an alloy is one ordered cell. The check against measurements used only VASP, with spin–orbit shifts from r²SCAN, so the steps in our DFT code are untested against measurement.", "check_against_measurements": {"summary": "No barrier for electrons was scored against a measurement in this family. Five between dichalcogenides of Mo, W or Pt were missed by 0.07 eV on average (Baranowski 2017, Li 2021, Catanzaro 2023, Zhao 2024, Zhang 2025). The one that was found for another sheet, from MoS₂ into BN, is converted from two measurements for holes that disagree (Xing 2020, Huberich 2026), and the calculation is 1.3 eV under their mean. The barrier for holes failed its check, mostly through doubtful measurements that it missed by up to 2.8 eV, as from WSe₂ into SnS₂ (Zribi 2019). It was 0.4 to 0.5 eV too small into BN from three dichalcogenides (Ulstrup 2019, Sushko 2020, Magorrian 2022), and 0.4 too large from MoSe₂ into PbI₂ (Xiao 2020). From WS₂ into GaS it is 0.97 eV, against 0.58 for stoichiometric GaS and 0.92 for a sulphur-poor film (Lu 2021). The least change below is a guess from those misses. No binding energy was checked.", "properties": {"barrier for electrons": {"bar": "unchecked", "least_change_taken_as_resolved": "0.6 eV"}}, "failed": {"barrier for holes": "an error in a change of 1.12 eV, against a bar of 0.35 and 1.07 for predicting no change, mostly through three doubtful measurements among nine"}}, "caution": "Some of these results are doubtful; see the notes after them.", "first": {"name": "BiTeI", "formula": "BiTeI", "structure_type": "octahedra, like CdI₂", "edges_against_the_facing_vacuum_eV": {"r2SCAN": {"valence": -6.195, "conduction": -4.311}, "HSE06": {"valence": -6.44, "conduction": -4.316}, "HSE06_with_spin_orbit_shift": {"valence": -6.296, "conduction": -5.323}}, "edges_in_this_cell's_zone": ["0.24 Å⁻¹ from Γ", "0.07 Å⁻¹ from Γ"], "gap_eV": 0.974, "least_direct_gap_eV": 1.144, "vacuum_rise_from_far_to_facing_side_eV": 0.572, "before_relaxing": {"symbols": ["I", "Bi", "Te"], "cell": [[4.3043, 0.0, 0.0], [-2.15215, 3.727633, 0.0], [0.0, 0.0, 17.378938]], "positions": [[0.0, 2.485089, 7.0], [0.0, 0.0, 8.698362], [2.15215, 1.242544, 10.378938]]}, "relaxed": {"symbols": ["I", "Bi", "Te"], "cell": [[4.355657, 0.0, 0.0], [-2.177829, 3.77211, 0.0], [0.0, 0.0, 17.788384]], "positions": [[-0.0, 2.51474, 7.0], [-0.0, 0.0, 9.077752], [2.177829, 1.25737, 10.788384]]}}, "second": {"name": "WSe2", "formula": "WSe2", "structure_type": "trigonal prisms, like MoS₂", "edges_against_the_facing_vacuum_eV": {"r2SCAN": {"valence": -5.308, "conduction": -3.622}, "HSE06": {"valence": -5.493, "conduction": -3.472}, "HSE06_with_spin_orbit_shift": {"valence": -5.248, "conduction": -3.527}}, "edges_in_this_cell's_zone": ["K", "K"], "gap_eV": 1.72, "least_direct_gap_eV": 1.72, "vacuum_rise_from_far_to_facing_side_eV": -0.0, "before_relaxing": {"symbols": ["Se", "W", "Se"], "cell": [[3.3667, 0.0, 0.0], [-1.68335, 2.915648, 0.0], [0.0, 0.0, 17.362545]], "positions": [[-0.0, 1.943765, 7.0], [0.0, 0.0, 8.681272], [-0.0, 1.943765, 10.362545]]}, "relaxed": {"symbols": ["Se", "W", "Se"], "cell": [[3.304491, 0.0, 0.0], [-1.652245, 2.861773, 0.0], [0.0, 0.0, 17.333978]], "positions": [[-0.0, 1.907849, 7.0], [-0.0, 0.0, 8.666989], [-0.0, 1.907849, 10.333978]]}}, "alignment": "type III, with the conduction edge of BiTeI 0.06 eV below the valence edge of WSe₂", "barriers_from_first_into_second_eV": {"electron": 1.784, "hole": -1.037}, "stack": {"principal_strains": [[0.0018, 0.0018], [-0.0018, -0.0018]], "spacing_A": 3.627, "rigid_binding_meV_per_A2": 13.33, "rise_of_second_sheet_by_the_dipole_eV": -0.012, "before_relaxing": {"symbols": ["I", "Bi", "Te", "I", "Bi", "Te", "I", "Bi", "Te", "I", "Bi", "Te", "Se", "W", "Se", "Se", "W", "Se", "Se", "W", "Se", "Se", "W", "Se", "Se", "W", "Se", "Se", "W", "Se", "Se", "W", "Se"], "cell": [[8.727102, 0.0, 0.0], [-4.363551, 7.557892, 0.0], [0.0, 0.0, 24.596362]], "positions": [[0.0, 2.519297, 10.788384], [0.0, 0.0, 8.710632], [2.181776, 1.259649, 7.0], [-2.181775, 6.298243, 10.788384], [-2.181776, 3.778946, 8.710632], [1e-06, 5.038595, 7.0], [4.363551, 2.519297, 10.788384], [4.363551, 0.0, 8.710632], [6.545327, 1.259649, 7.0], [2.181776, 6.298243, 10.788384], [2.181775, 3.778946, 8.710632], [4.363552, 5.038595, 7.0], [4.673551, 2.689297, 17.596362], [5.296915, 4.488795, 15.929373], [4.673551, 2.689297, 14.262384], [0.933365, 7.008092, 17.596362], [5.92028, 1.249699, 15.929373], [0.933365, 7.008092, 14.262384], [1.556729, 3.768996, 17.596362], [2.180093, 5.568494, 15.929373], [1.556729, 3.768996, 14.262384], [2.180094, 0.529899, 17.596362], [2.803458, 2.329398, 15.929373], [2.180094, 0.529899, 14.262384], [-1.560093, 4.848695, 17.596362], [-0.936729, 6.648193, 15.929373], [-1.560093, 4.848695, 14.262384], [7.790373, 1.609598, 17.596362], [-0.313364, 3.409097, 15.929373], [7.790373, 1.609598, 14.262384], [4.050187, 5.928393, 17.596362], [0.31, 0.17, 15.929373], [4.050187, 5.928393, 14.262384]]}, "relaxed": {"symbols": ["I", "Bi", "Te", "I", "Bi", "Te", "I", "Bi", "Te", "I", "Bi", "Te", "Se", "W", "Se", "Se", "W", "Se", "Se", "W", "Se", "Se", "W", "Se", "Se", "W", "Se", "Se", "W", "Se", "Se", "W", "Se"], "cell": [[8.727102, 0.0, 0.0], [-4.363551, 7.557892, 0.0], [0.0, 0.0, 24.755707]], "positions": [[0.002694, 2.522582, 10.788661], [0.000426, -0.001111, 8.70702], [2.181572, 1.259388, 7.000163], [-2.1831, 6.298943, 10.790386], [6.545653, 3.779861, 8.705654], [-0.000685, 5.038371, 7.0], [4.360127, 2.517347, 10.778568], [4.362914, 0.001241, 8.70634], [6.545188, 1.259437, 7.000319], [2.183657, 6.296527, 10.789556], [2.181294, 3.778242, 8.707666], [4.364246, 5.039539, 7.00018], [4.673697, 2.689862, 17.755707], [5.298526, 4.490609, 16.086072], [4.676662, 2.690665, 14.426476], [0.9324, 7.007211, 17.753152], [5.920284, 1.248332, 16.087523], [0.929694, 7.009768, 14.413913], [1.55668, 3.769371, 17.752213], [2.180421, 5.569084, 16.08178], [1.558791, 3.769474, 14.409179], [2.179784, 0.530072, 17.753515], [2.802701, 2.329757, 16.084904], [2.180471, 0.532488, 14.411011], [-1.559167, 4.847964, 17.753421], [-0.938502, 6.647715, 16.082477], [-1.559598, 4.844433, 14.411772], [7.790858, 1.609551, 17.753597], [-0.312573, 3.408569, 16.082334], [7.786842, 1.607222, 14.415033], [4.049905, 5.929066, 17.752873], [0.310468, 0.169782, 16.082583], [4.051595, 5.92771, 14.410551]]}}, "notes_on_the_results": {"warnings": ["Whatever its alignment is said to be, the junction has next to no gap, by HSE06's or r²SCAN's edges or at the k-points of the strained stack. Electrons can then cross between the sheets, which the stack's coarse k-mesh counts badly, so the dipole, the barriers and the type of alignment are unreliable."]}, "run_times": ["HSE06 bands of a free sheet in our DFT code, on 12×12 k-points (3 atoms): 35 s on 16 vCPUs (Intel Xeon).", "HSE06 bands of a free sheet with spin–orbit coupling in our DFT code, on 12×12 k-points (3 atoms): 598 s on 16 vCPUs (Intel Xeon).", "r²SCAN bands of a free sheet with spin–orbit coupling in our DFT code, on 24×24 k-points (3 atoms): 79 s on 16 vCPUs (Intel Xeon).", "single point in r²SCAN+rVV10, in our DFT code, 3 runs (12 to 33 atoms): 22 to 56 s each on 8 vCPUs (AMD EPYC, Intel Xeon)."]}